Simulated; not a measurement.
{"formula": "VMnCAs", "space_group": "P-3m1", "property": "relaxed structure and formation energy", "method": {"name": "r²SCAN", "program": "dft", "known_error": "On magnetic metals in our tests, it missed measured formation enthalpies by 0.08 eV per atom and volumes by 2% on average. Its competing phases and elements may have used any of our builds. Put on one zero, their energies agreed within 0.13 meV per atom in nine of ten, but about one magnetic run in fifty ended in another state."}, "notes": ["A learned potential took the relaxation's first steps, and DFT finished it. No distortion of lower symmetry was looked for, except any that an order of spins or orbitals brings, so the crystal may be unstable against one.", "The hull is built from a list of measured and predicted phases of these elements, in the same method. Most of those were relaxed by a learned potential and then loosely by DFT, which in a few left the potential's cell as it was.", "In our tests the cohesive energies of 22 transition metals missed by 0.4 eV per atom on average, and a compound carries its elements' errors in proportion.", "The states at the Fermi level are averaged over about 0.1 eV.", "A label such as C1 counts that element's sites, in the structure's order.", "Our list of phases has no other structure of this formula, so none was compared.", "r²SCAN can give a metal moments that are too large, or that the real one lacks, and can choose the wrong order."], "caution": "Some of these results are doubtful; see the notes after them.", "values": {"formation_energy_eV_per_atom": -0.334, "energy_above_hull_meV_per_atom": 192, "cohesive_energy_eV_per_atom": 4.93, "band_gap_eV": 0.0, "states_at_fermi_level_per_eV_per_atom": 0.35, "unenhanced_sommerfeld_coefficient_mJ_per_K2_per_mol_of_atoms": 0.82, "density_g_per_cm3": 6.76, "volume_Å3_per_atom": 11.84, "magnetic_order": "antiferromagnetic", "kind_of_order_is_decided_in_this_method": true, "net_moment_μB_per_formula_unit": 0.0, "dimensions_of_bonding": 3, "is_polar": false, "nearest_neighbours_Å": {"V–C": 2.07, "Mn–C": 2.08, "V–As": 2.53}, "neighbours": {"V": "3 C at 2.07 Å, 3 As at 2.53 Å and 9 V (3 at 2.75 and 6 at 3.10 Å) [VC₃As₃ octahedron, angles 76 to 97°]", "Mn": "3 C at 2.08 Å, 3 As at 2.54 Å and 3 Mn at 2.76 Å [MnC₃As₃ octahedron, angles 75 to 97°]", "C1": "6 V at 2.07 Å", "C2": "6 Mn at 2.08 Å", "As": "3 V at 2.53 Å and 3 Mn at 2.54 Å"}, "shortest_distances_of_other_pairs_Å": {"V–Mn": 3.58}, "lowest_mixture_of_other_formulas": [{"formula": "MnAs", "space_group": "P6_3/mmc", "share_of_atoms": 0.5, "formation_energy_eV_per_atom": -0.446, "structure_is_from": "the Materials Project"}, {"formula": "V6C5", "space_group": "P3_112", "share_of_atoms": 0.458, "formation_energy_eV_per_atom": -0.662, "structure_is_from": "the Materials Project"}, {"formula": "C", "share_of_atoms": 0.042}], "energy_above_that_mixture_meV_per_atom": 192}, "structure": {"cell": {"a": 3.105, "c": 11.349}, "sites": [["V", "2d", "1/3", "2/3", 0.0921], ["Mn", "2d", "1/3", "2/3", 0.4076], ["C", "1a", 0, 0, 0], ["C", "1b", 0, 0, 0.5], ["As", "2d", "1/3", "2/3", 0.7506]], "relaxed_in": "r²SCAN", "before_relaxation": {"source": "a calculated one from the Open Quantum Materials Database", "space_group": "P-3m1", "cell": {"a": 3.07, "c": 11.316}, "sites": [["V", "2d", "1/3", "2/3", 0.0928], ["Mn", "2d", "1/3", "2/3", 0.4148], ["C", "1a", 0, 0, 0], ["C", "1b", 0, 0, 0.5], ["As", "2d", "1/3", "2/3", 0.7442]]}}, "notes_on_the_results": {"notes": ["Through its 3 C and 3 As, V shares a face with 1 Mn, edges with 9 V, and corners with 3 V (V–C–V 180°) and 6 Mn. Through its 3 C and 3 As, Mn shares a face with 1 V, edges with 9 Mn, and corners with 6 V and 3 Mn (Mn–C–Mn 180°).", "The formation energy is relative to bcc V, antiferromagnetic δ-Mn (lower in r²SCAN than its usual form), graphite and black As (not its usual form).", "In its magnetic order, a distortion shifts atoms by up to 0.01 Å, which is averaged out in the structure that is given."]}, "run_times": {"relaxation_and_ground_state": ["The learned potential PET-OMat, first guess at the structure, which DFT may not use (8 atoms): 9 s on 4 vCPUs (AMD EPYC).", "r²SCAN single point, 10 runs (8 atoms): from 10 s (128 k-points, spin-polarised) to 22 s (450 k-points, spin-polarised, light settings) on 4 vCPUs (Intel Xeon), summing to 2.8 min.", "r²SCAN single point, 16 runs (spin-polarised): from 4 s (16 atoms, 225 k-points, light settings) to 30 s (16 atoms, 576 k-points) on 16 vCPUs (AMD EPYC), summing to 3.5 min.", "r²SCAN relaxation, 5 runs (spin-polarised): from 10 s (16 atoms, 288 k-points, 7 steps) to 25 s (16 atoms, 192 k-points, 6 steps) on 16 vCPUs (AMD EPYC), summing to 81 s.", "r²SCAN single point with band energies (16 atoms, 576 k-points, bands at 364 k-points, spin-polarised): 66 s on 16 vCPUs (AMD EPYC).", "Together these used 1.8 vCPU-hours."]}}